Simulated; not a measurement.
{"material": "amorphous SiO₂/largely crystalline HfO₂ with an oxide layer of 75% Ti and 25% Ce", "family": "dipole layers between amorphous silica and largely crystalline hafnia", "design": {"dopant": "Ti", "codopant": "Ce", "share": 25}, "added_cations_1e14_per_cm2": {"Ce": 1.81, "Ti": 5.44}, "method": "Learned potentials made this structure. NEP89 quenched the two films, and PET-MAD relaxed them, and then, with every mass set to 25 u, melted the middle of the stack at 5000 K, held it at 3200 K for 4.5 ps, cooled it to 1400 K in 9 ps and then to 100 K, and relaxed it. r²SCAN at 500 eV (PAW, Γ point, dipole correction) then relaxed it for up to 12 steps, towards 0.12 eV/Å. Atoms tagged 0 stayed where the potentials put them, and those tagged 2 moved as one body. The undoped stacks' and crystalline oxides' values were calculated beforehand in the DFT code, with the same PAW files. A threshold shift is the vacuum step of a blank, which is the same stack with a layer of HfO₂, less this stack's.", "check_against_measurements": "This method missed its check: for six elements, differences between mean shifts were 0.32 V off, where 0.25 was allowed and predicting no change gives 0.44. That supports a large change's direction, and not its size. The other quantities are unchecked. No measured shift was compared for Ce. Measured with Ti alone, in other stacks: about +0.25 V for 1 nm of its oxide (Maeng et al., Applied Physics Letters 96, 082905, 2010).", "limits": "There is no silicon channel, gate metal or fixed charge, and the layer was put at the interface by hand. The potentials have no explicit long-range electrostatics. PET-MAD's energies favour large dipoles more than r²SCAN's do, so it probably exaggerates differences between layers. The slab's free faces can set its gap. The melt's height is fixed by an assumed volume for each oxide, which the added thickness mostly repeats.", "note": "This is one small glass. Its step scatters from glass to glass by 0.6 to 1.2 V, depending on the layer, so only the mean of many is a prediction. A state's shares are as the DFT code divides it among the atoms, and another division would give other shares.", "zero_of_the_shifts": "The blank only adds HfO₂ to HfO₂, which should shift nothing, yet its vacuum step lies 0.26 ± 0.05 V from that of the stack with no layer, for an unknown cause. So the zero of these shifts is unsure by about that much, and those from the blank were mostly more negative than the measured ones.", "threshold_shift_of_all_cells_V": {"mean": -0.278, "standard_error": 0.061, "cells": 122, "mean_from_the_stack_with_no_layer": -0.015}, "r2SCAN": {"vacuum_step_hafnia_less_silica_eV": -1.053, "slab_gap_eV": 1.672, "highest_filled_state_shares": {"O": 0.95, "Si": 0.0, "Hf": 0.05, "Ce": 0.0, "Ti": 0.0}, "lowest_empty_state_shares": {"O": 0.04, "Si": 0.0, "Hf": 0.0, "Ce": 0.96, "Ti": 0.0}, "threshold_shift_V": -0.573, "largest_force_left_eV_per_angstrom": 0.069, "dopants": {"Ce": {"effective_coordination_number": 2.61, "oxygen_bond_angstrom": 1.992, "share_of_its_oxygens_on_Si": 0.6, "share_of_its_oxygens_on_Hf": 0.0}, "Ti": {"effective_coordination_number": 4.22, "oxygen_bond_angstrom": 1.844, "share_of_its_oxygens_on_Si": 0.43, "share_of_its_oxygens_on_Hf": 0.52}}, "Si_O_Si_bridges": 40, "oxygens_on_one_Si": 16, "O_O_bonds": 0}, "structure_from_the_learned_potentials": {"cell_angstrom": [10.5, 10.5, 29.0], "elements": "O Si O O O O O O O O O O O Si Si Si O O Si Si O O O O Si Si O Si Si O Si O Si O O O O Si O Si Si O O O Si O O O O O Si O O O O O O O Si O Si O Si O O Si Si Si Si O O O O Hf O O O Hf O O O Hf O O Hf O O Hf Hf O O Hf O O O O Hf O O O O Hf Hf O Hf O Hf Hf O Hf O O O Hf O O Hf O O Hf O O O Hf Hf O Hf O O O O Hf Hf O O Hf O O O O O Hf O O O Ce O Ti Ti O O O O O O O Ti O O O O O O Ti Ce Ti Ti O", "tags": "100110001110111100110010000011100110110001111101011010011110000111001100121121222111221122211111122121222221211212221121221121112212211221112221111111111111111111111111", "positions_angstrom": [[2.96, 7.025, 13.643], [8.002, 7.991, 5.899], [7.133, 3.147, 7.27], [7.869, 6.584, 9.374], [2.971, 5.146, 10.867], [8.863, 3.274, 5.362], [6.727, 7.056, 5.512], [1.797, 2.548, 8.349], [0.357, 9.895, 11.749], [6.037, 6.637, 14.696], [5.108, 5.764, 9.853], [3.029, 1.208, 6.435], [8.722, 0.474, 10.592], [4.288, 0.303, 11.851], [8.5, 2.068, 10.575], [10.391, 9.165, 15.375], [7.755, 9.486, 5.237], [6.931, 1.698, 5.013], [6.844, 9.623, 13.277], [1.326, 10.318, 12.971], [6.109, 5.636, 7.645], [7.339, 0.576, 7.373], [9.998, 2.685, 10.225], [2.779, 5.827, 8.251], [5.842, 5.8, 6.058], [6.678, 1.872, 8.14], [9.803, 2.257, 7.818], [6.895, 0.259, 5.815], [4.431, 8.892, 9.334], [5.108, 0.377, 16.082], [1.033, 4.441, 16.378], [10.271, 7.116, 8.03], [10.006, 3.238, 6.499], [2.85, 10.364, 12.492], [6.316, 5.233, 12.202], [5.298, 10.439, 5.817], [2.04, 4.319, 15.122], [7.741, 1.906, 13.374], [10.113, 4.796, 6.945], [2.876, 5.554, 6.651], [8.895, 7.682, 8.688], [7.2, 2.244, 9.604], [6.325, 2.202, 14.077], [4.545, 9.997, 10.476], [10.043, 10.077, 10.374], [5.395, 6.86, 18.466], [8.03, 8.326, 7.484], [4.21, 3.958, 13.786], [1.516, 6.285, 6.066], [3.35, 7.761, 9.801], [3.653, 4.165, 15.241], [4.183, 9.732, 7.982], [4.378, 1.889, 11.568], [0.881, 2.665, 5.85], [4.234, 6.1, 5.927], [9.474, 8.694, 9.798], [1.039, 9.21, 14.161], [0.948, 1.251, 13.672], [3.455, 6.129, 9.704], [3.01, 3.944, 6.457], [10.464, 6.344, 6.606], [6.355, 4.455, 5.243], [4.367, 0.51, 7.02], [4.136, 2.966, 16.266], [0.524, 0.418, 9.351], [6.28, 6.525, 8.989], [2.219, 2.569, 6.769], [7.271, 3.165, 5.657], [0.375, 1.999, 8.989], [5.796, 8.069, 9.007], [9.401, 7.14, 5.6], [5.075, 1.674, 7.923], [9.226, 1.73, 18.428], [9.181, 9.978, 23.559], [5.714, 4.34, 18.114], [0.458, 9.841, 20.079], [5.68, 8.515, 22.166], [9.171, 5.682, 19.833], [2.181, 0.738, 21.979], [2.182, 3.263, 22.167], [7.431, 0.772, 23.935], [9.181, 0.389, 19.894], [7.913, 2.665, 11.949], [8.595, 5.865, 14.017], [7.43, 7.396, 22.456], [3.929, 6.022, 23.927], [9.16, 9.455, 18.353], [3.96, 2.986, 18.501], [2.181, 9.98, 23.56], [3.932, 8.83, 23.987], [9.179, 0.732, 21.976], [5.743, 0.43, 19.876], [7.405, 1.854, 20.26], [7.71, 5.282, 16.488], [0.488, 4.543, 20.1], [7.471, 7.125, 20.211], [5.931, 6.092, 16.656], [3.931, 0.772, 23.93], [2.181, 8.513, 22.168], [7.385, 4.578, 20.049], [5.682, 5.989, 21.974], [2.114, 5.759, 19.836], [3.931, 2.147, 22.46], [9.181, 3.258, 22.171], [5.681, 4.732, 23.556], [7.428, 3.582, 23.986], [3.929, 7.399, 22.457], [0.338, 2.989, 18.728], [7.43, 8.83, 23.982], [3.904, 8.356, 18.718], [3.947, 1.872, 20.3], [0.432, 3.579, 23.986], [9.273, 7.026, 18.332], [5.682, 9.981, 23.559], [9.182, 8.509, 22.168], [0.428, 6.02, 23.936], [7.503, 3.069, 18.52], [3.835, 7.081, 20.369], [9.184, 5.982, 21.975], [2.238, 0.473, 19.879], [2.175, 5.987, 21.977], [3.931, 3.582, 23.985], [9.211, 8.146, 15.103], [0.498, 8.398, 18.61], [0.43, 7.393, 22.461], [0.788, 8.525, 16.552], [5.62, 5.565, 19.913], [0.471, 7.106, 20.292], [0.431, 8.829, 23.987], [7.43, 6.023, 23.927], [9.93, 0.186, 15.705], [2.18, 4.731, 23.559], [7.43, 2.145, 22.461], [9.215, 4.218, 18.392], [3.787, 4.529, 19.823], [0.431, 2.144, 22.46], [5.681, 3.264, 22.165], [7.457, 9.778, 20.111], [0.183, 5.759, 16.045], [0.45, 1.819, 20.366], [5.683, 0.738, 21.978], [9.181, 4.73, 23.559], [0.429, 0.77, 23.931], [7.174, 8.232, 12.52], [4.036, 5.508, 16.055], [2.487, 7.252, 15.359], [6.778, 9.345, 14.853], [7.701, 8.345, 18.715], [7.04, 6.512, 13.259], [5.419, 10.254, 12.851], [5.573, 1.789, 18.365], [1.775, 4.442, 17.841], [2.276, 9.576, 18.402], [0.279, 2.99, 16.434], [7.304, 2.399, 16.599], [7.158, 7.842, 16.946], [5.812, 9.218, 16.346], [7.957, 0.315, 13.133], [2.187, 1.924, 18.416], [4.022, 9.832, 20.145], [2.229, 7.063, 18.304], [4.306, 8.184, 16.511], [5.823, 9.458, 18.312], [5.79, 1.993, 15.841], [4.683, 4.022, 11.737], [10.358, 1.774, 15.037], [8.927, 6.379, 15.698], [8.96, 2.494, 14.267]]}, "structure_after_r2SCAN": {"cell_angstrom": [10.5, 10.5, 29.0], "elements": "O Si O O O O O O O O O O O Si Si Si O O Si Si O O O O Si Si O Si Si O Si O Si O O O O Si O Si Si O O O Si O O O O O Si O O O O O O O Si O Si O Si O O Si Si Si Si O O O O Hf O O O Hf O O O Hf O O Hf O O Hf Hf O O Hf O O O O Hf O O O O Hf Hf O Hf O Hf Hf O Hf O O O Hf O O Hf O O Hf O O O Hf Hf O Hf O O O O Hf Hf O O Hf O O O O O Hf O O O Ce O Ti Ti O O O O O O O Ti O O O O O O Ti Ce Ti Ti O", "tags": "100110001110111100110010000011100110110001111101011010011110000111001100121121222111221122211111122121222221211212221121221121112212211221112221111111111111111111111111", "positions_angstrom": [[3.164, 7.168, 13.934], [8.002, 7.991, 5.899], [7.133, 3.147, 7.27], [7.857, 6.593, 9.374], [2.949, 5.203, 10.902], [8.863, 3.274, 5.362], [6.727, 7.056, 5.512], [1.797, 2.548, 8.349], [0.395, 9.895, 11.818], [6.378, 6.611, 14.87], [5.094, 5.765, 9.859], [3.029, 1.208, 6.435], [8.745, 0.437, 10.679], [4.27, 0.344, 11.885], [8.514, 2.028, 10.603], [10.457, 9.205, 15.534], [7.755, 9.486, 5.237], [6.931, 1.698, 5.013], [6.817, 9.642, 13.379], [1.35, 10.315, 13.067], [6.109, 5.636, 7.645], [7.339, 0.576, 7.373], [9.999, 2.66, 10.232], [2.779, 5.827, 8.251], [5.842, 5.8, 6.058], [6.678, 1.872, 8.14], [9.803, 2.257, 7.818], [6.895, 0.259, 5.815], [4.417, 8.92, 9.356], [5.428, 0.654, 16.4], [1.147, 4.536, 16.526], [10.271, 7.116, 8.03], [10.006, 3.238, 6.499], [2.878, 10.35, 12.587], [6.27, 5.278, 12.253], [5.298, 10.439, 5.817], [2.251, 4.482, 15.346], [7.845, 1.888, 13.459], [10.113, 4.796, 6.945], [2.876, 5.554, 6.651], [8.895, 7.682, 8.688], [7.226, 2.198, 9.611], [6.469, 2.275, 14.182], [4.473, 10.048, 10.486], [10.072, 10.055, 10.43], [5.527, 7.032, 18.684], [8.03, 8.326, 7.484], [4.417, 4.065, 14.047], [1.516, 6.285, 6.066], [3.342, 7.775, 9.799], [3.856, 4.354, 15.496], [4.183, 9.732, 7.982], [4.292, 1.947, 11.657], [0.881, 2.665, 5.85], [4.234, 6.1, 5.927], [9.495, 8.683, 9.813], [1.077, 9.23, 14.289], [1.002, 1.256, 13.777], [3.451, 6.143, 9.708], [3.01, 3.944, 6.457], [10.464, 6.344, 6.606], [6.355, 4.455, 5.243], [4.367, 0.51, 7.02], [4.318, 3.168, 16.54], [0.523, 0.409, 9.383], [6.264, 6.536, 8.995], [2.219, 2.569, 6.769], [7.271, 3.165, 5.657], [0.372, 1.985, 8.993], [5.788, 8.087, 9.05], [9.401, 7.14, 5.6], [5.075, 1.674, 7.923], [9.369, 1.885, 18.669], [9.327, 10.066, 23.841], [5.961, 4.562, 18.337], [0.591, 9.965, 20.338], [5.827, 8.602, 22.447], [9.315, 5.792, 20.126], [2.327, 0.825, 22.261], [2.328, 3.35, 22.449], [7.578, 0.859, 24.216], [9.321, 0.538, 20.156], [7.96, 2.595, 12.002], [8.755, 5.842, 13.827], [7.576, 7.484, 22.737], [4.075, 6.11, 24.208], [9.288, 9.636, 18.589], [4.151, 3.124, 18.77], [2.328, 10.067, 23.842], [4.078, 8.918, 24.268], [9.325, 0.82, 22.258], [5.872, 0.56, 20.168], [7.594, 1.952, 20.555], [7.99, 5.508, 16.638], [0.66, 4.664, 20.354], [7.539, 7.224, 20.496], [6.187, 6.253, 16.899], [4.077, 0.86, 24.212], [2.327, 8.6, 22.45], [7.534, 4.682, 20.335], [5.828, 6.076, 22.256], [2.262, 5.91, 20.103], [4.077, 2.235, 22.741], [9.327, 3.345, 22.452], [5.827, 4.819, 23.837], [7.574, 3.67, 24.267], [4.076, 7.486, 22.739], [0.486, 3.141, 18.961], [7.576, 8.918, 24.264], [4.041, 8.523, 18.996], [4.09, 1.996, 20.573], [0.578, 3.667, 24.267], [9.36, 7.226, 18.723], [5.828, 10.068, 23.841], [9.329, 8.597, 22.449], [0.574, 6.108, 24.217], [7.657, 3.202, 18.806], [3.994, 7.209, 20.636], [9.33, 6.069, 22.256], [2.368, 0.622, 20.144], [2.321, 6.074, 22.258], [4.078, 3.669, 24.267], [9.274, 8.182, 15.223], [0.619, 8.545, 18.867], [0.577, 7.48, 22.742], [0.837, 8.622, 16.754], [5.797, 5.758, 20.158], [0.639, 7.236, 20.56], [0.578, 8.916, 24.268], [7.576, 6.111, 24.208], [9.985, 0.235, 15.824], [2.327, 4.818, 23.84], [7.576, 2.232, 22.742], [9.361, 4.384, 18.646], [3.948, 4.686, 20.013], [0.578, 2.232, 22.741], [5.827, 3.352, 22.446], [7.604, 9.886, 20.379], [0.303, 5.83, 16.078], [0.586, 1.953, 20.615], [5.83, 0.826, 22.26], [9.327, 4.817, 23.841], [0.575, 0.857, 24.212], [7.18, 8.258, 12.624], [4.283, 5.71, 16.264], [2.643, 7.411, 15.637], [6.535, 9.318, 14.923], [7.846, 8.498, 18.991], [7.119, 6.512, 13.285], [5.491, 10.354, 12.8], [5.794, 1.996, 18.724], [1.815, 4.623, 18.006], [2.398, 9.746, 18.643], [0.419, 3.072, 16.546], [7.432, 2.71, 16.799], [7.236, 8.098, 17.206], [5.919, 9.415, 16.606], [8.005, 0.276, 13.335], [2.357, 2.114, 18.686], [4.126, 9.966, 20.448], [2.364, 7.222, 18.559], [4.382, 8.443, 16.766], [5.878, 9.652, 18.614], [5.982, 2.264, 15.962], [4.596, 4.098, 11.912], [10.46, 1.823, 15.166], [9.088, 6.35, 15.511], [9.08, 2.505, 14.324]]}, "run_times": ["melt and quench of 2 cells with the learned potential PET-MAD, 64 runs (168 atoms): 2,931 to 5,860 s each on 4 vCPUs (AMD EPYC).", "r²SCAN relaxation, 128 runs (168 atoms): 215 to 11,271 s each on 16 vCPUs (AMD EPYC, Intel Xeon).", "HSE06 single point, 4 runs (168 atoms): 455 to 694 s each on 16 vCPUs (AMD EPYC)."]}